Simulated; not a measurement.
{"formula": "ScNi2In", "space_group": "Fm-3m", "property": "vacancy", "of": {"defect": "Ni vacancy", "charge": 0}, "method": {"name": "r²SCAN supercell, relaxed in a fixed cell", "program": "dft", "known_error": "In 25 pure metals the vacancy's energy was 0.3 eV from the measured one on average and up to 1.1 eV off; no alloy or metallic compound was checked, and of magnetic compounds only two oxides, whose O vacancies were 0.3 and 0.9 eV too high."}, "notes": ["It is in a supercell of 64 atoms that repeats every 10.8 Å.", "In the compound the chemical potential of Ni is at most its element's, and wherever it is lower, the vacancy costs less by as much."], "structure": {"cell": {"a": 6.221}, "sites": [["Sc", "4a", 0, 0, 0], ["Ni", "8c", 0.25, 0.25, 0.25], ["In", "4b", 0.5, 0.5, 0.5]], "relaxed_in": "r²SCAN", "starting_structure": "a calculated one from the Materials Project"}, "values": {"formation_energy_with_its_atom_put_in_its_element_eV": 0.36, "the_same_with_no_atom_moved_eV": 0.48, "element_as": "ferromagnetic fcc Ni (space group Fm-3m)", "change_of_net_moment_muB": 0.0}, "ground_state": {"method": "r²SCAN", "program": "dft", "energy_above_hull_meV_per_atom": 7, "magnetic_order": "none"}, "notes_on_the_results": {"notes": ["Relaxing moves the nearest atoms: 4 Sc by 0.07 Å inwards; 4 In by 0.01 Å outwards; 6 Ni by 0.05 Å outwards.", "A learned potential (PET-OMat) gave DFT its first guess, and found no other low minimum by pushing the atoms around this vacancy."]}, "run_times": {"this_property": ["The learned potential PET-OMat, relaxations of a supercell with a vacancy (63 atoms, 1 defect position): 23 s on 16 vCPUs (AMD EPYC).", "r²SCAN relaxation in a fixed cell, 2 runs (3×3×3 k-mesh): 25 s (63 atoms, 3 steps) and 29 s (64 atoms, 4 steps) on 16 vCPUs (AMD EPYC).", "r²SCAN single point, 4 runs (63 atoms): from 25 s (3×3×3 k-mesh) to 90 s (6×6×6 k-mesh) on 16 vCPUs (AMD EPYC), summing to 3.7 min.", "r²SCAN single point, 2 runs (4 atoms): 4 s (432 k-points) and 8 s (3,456 k-points) on 4 vCPUs (AMD EPYC).", "Together these used 80 vCPU-minutes.", "Its runs, timed or not, include those on the perfect crystal, but not any shared ones behind its element's energy."]}}